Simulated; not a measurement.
{"formula": "CaFe2O4", "space_group": "Pmmn", "property": "magnetic ground state among collinear orders", "method": {"name": "r²SCAN+U (U = 2.5 eV on Fe)", "program": "dft", "known_error": "On oxides and halides with a U in our tests, it told rightly whether a magnet has a net moment or is an antiferromagnet in 158 of 184, missed measured ordered moments by 0.3 μB on average, and gave an order to 10 of 11 that really have none. Its competing phases and elements may have used any of our builds. Put on one zero, their energies agreed within 0.13 meV per atom in nine of ten, but about one magnetic run in fifty ended in another state."}, "notes": ["The moments are spins alone, and a site's is that within a sphere whose radius is about 0.4 of its atom's shortest bond.", "A label such as Fe1 counts that element's sites, in the structure's order.", "In our tests on oxides, the gap in r²SCAN with a U missed measured ones by 0.5 eV on average, and was about as often too wide as too narrow."], "caution": "Some of these results are doubtful; see the notes after them.", "structure": {"origin_choice": 2, "cell": {"a": 5.954, "b": 11.119, "c": 5.171}, "sites": [["Ca", "2a", 0.25, 0.25, 0.1423], ["Ca", "2b", 0.25, 0.75, 0.4688], ["Fe", "4c", 0, 0, 0], ["Fe", "4e", 0.25, 0.016, 0.5032], ["O", "4e", 0.25, 0.0984, 0.8409], ["O", "4e", 0.25, 0.5899, 0.1822], ["O", "8g", 0.0025, 0.6044, 0.6661]], "relaxed_in": "r²SCAN+U (U = 2.5 eV on Fe)", "starting_structure": "a calculated one from the Alexandria database"}, "values": {"magnetic_order": "antiferromagnetic", "kind_of_order_is_decided_in_this_method": true, "net_moment_μB_per_formula_unit": 0.0, "site_moments_μB": {"Fe1": [4.0, -4.0], "Fe2": [3.95, -3.95], "O1": [0.32, -0.32], "O2": [0.33, -0.33], "O3": [0.31, -0.31]}, "list_of_orders": [{"order": "the ground state's order (spins opposed in none of the Fe1–Fe2 pairs at 2.97 Å, none of the Fe2–Fe2 pairs at 5.17 Å, all at 5.20 Å and all of the Fe1–Fe1 pairs at 5.56 Å)", "energy_meV_per_magnetic_atom": -1.4}, {"order": "parallel spins", "energy_meV_per_magnetic_atom": 0}, {"order": "spins opposed in 1/4 of the Fe1–Fe2 pairs at 2.97 Å, none of the Fe2–Fe2 pairs at 5.17 Å, all at 5.20 Å and half of the Fe1–Fe1 pairs at 5.56 Å", "energy_meV_per_magnetic_atom": 2.5}, {"order": "spins opposed in all of the Fe1–Fe2 pairs at 2.97 Å, all of the Fe2–Fe2 pairs at 5.17 Å, all at 5.20 Å and all of the Fe1–Fe1 pairs at 5.56 Å", "energy_meV_per_magnetic_atom": 4.8}]}, "ground_state": {"method": "r²SCAN+U", "program": "dft", "energy_above_hull_meV_per_atom": 46}, "notes_on_the_results": {"notes": ["By their coarse meshes of k-points, the list's energies can be several meV off.", "The crystal lies 46 meV per atom above another structure of this formula, one from the Materials Project in space group Pnma.", "Spins are parallel out to 5.17 Å, and opposed in all of the Fe2–Fe2 pairs at 5.20 Å and in all of the Fe1–Fe1 pairs at 5.56 Å. The spins form alternating (010) layers, 5.6 Å apart.", "This is the lowest state found from 43 collinear starts. The list's distances and energies, per Fe, are from rougher runs with fewer k-points, on the structure relaxed from parallel spins. With the full k-points, and relaxed only where that promised a gain, this state lies 1.4 meV per Fe below parallel spins. Relaxing this order promised next to no gain, so its structure is the one to which the parallel start relaxed. The list leaves out further states, from +2.9 up."]}}